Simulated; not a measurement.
{"formula": "KMnF3", "space_group": "Pm-3m", "property": "relaxed structure and formation energy", "method": {"name": "r²SCAN+U (U = 1.7 eV on Mn)", "program": "dft", "known_error": "On oxides and halides with a U in our tests, it missed measured formation enthalpies by 0.03 eV per atom and volumes by 1% on average. Its competing phases and elements may have used one too. Put on one zero, their energies agreed within 0.13 meV per atom in nine of ten, but about one magnetic run in fifty ended in another state."}, "notes": ["The hull is built from a list of measured and predicted phases of these elements, in the same method. Most of those were relaxed by a learned potential and then loosely by DFT, which in a few left the potential's cell as it was.", "The energies of the metals with a U, and of O₂, F₂ and Cl₂, each have a shift that is fitted to measured formation enthalpies.", "In our tests on fluorides of Cr and Co, the method favoured the metal's higher valence by about 0.2 eV per metal atom, which bears on the energy above the hull.", "The formation energy is relative to bcc K, Mn's fitted energy and F₂'s fitted energy.", "Its gap is called direct or indirect in the zone of the magnetic cell, which is twice as large as the crystal's primitive cell and folds its bands.", "In our tests on five chlorides and bromides, the gap in r²SCAN with a U was up to 1.5 eV too narrow. We have tested no fluoride, whose gap may be several eV too narrow.", "r²SCAN+U can choose the wrong magnetic order, or give one to a crystal that really has none."], "caution": "Some of these results are doubtful; see the notes after them.", "structure": {"cell": {"a": 4.197}, "sites": [["K", "1a", 0, 0, 0], ["Mn", "1b", 0.5, 0.5, 0.5], ["F", "3c", 0, 0.5, 0.5]], "relaxed_in": "r²SCAN+U (U = 1.7 eV on Mn)", "before_relaxation": {"source": "a measured one from the Crystallography Open Database", "space_group": "Pm-3m", "cell": {"a": 4.189}, "sites": [["K", "1a", 0, 0, 0], ["Mn", "1b", 0.5, 0.5, 0.5], ["F", "3c", 0, 0.5, 0.5]]}}, "values": {"formation_energy_eV_per_atom": -3.035, "energy_above_hull_meV_per_atom": 0, "band_gap_eV": 4.07, "gap_is_direct": false, "least_direct_gap_eV": 4.16, "density_g_per_cm3": 3.39, "volume_Å3_per_atom": 14.78, "magnetic_order": "antiferromagnetic", "kind_of_order_is_decided_in_this_method": true, "net_moment_μB_per_formula_unit": 0.0, "dimensions_of_bonding": 3, "is_polar": false, "nearest_neighbours_Å": {"Mn–F": 2.1, "K–F": 2.97}, "neighbours": {"K": "12 F at 2.97 Å [KF₁₂ cuboctahedron]", "Mn": "6 F at 2.10 Å [MnF₆ octahedron]", "F": "2 Mn at 2.10 Å (180° apart) and 4 K at 2.97 Å"}, "shortest_distances_of_other_pairs_Å": {"K–Mn": 3.63}, "lowest_mixture_of_other_formulas": [{"formula": "K4Mn3F10", "space_group": "I4/mmm", "share_of_atoms": 0.85, "formation_energy_eV_per_atom": -3.025, "structure_is_from": "Alexandria"}, {"formula": "MnF2", "space_group": "P4_2/mnm", "share_of_atoms": 0.15, "formation_energy_eV_per_atom": -2.953, "structure_is_from": "the Materials Project"}], "energy_above_that_mixture_meV_per_atom": -21}, "measured": ["Measured at 298 K: a = 4.189 Å (Ivanov et al., Acta Crystallographica B, 2004; COD 2102562). The relaxed volume is 0.6% larger.", "The measured bulk modulus is 64.9 GPa, at room temperature, from the elastic constants, on a single crystal (assessed by Jones, thesis, 1976).", "The measured isotropic shear modulus is 32.5 GPa, at room temperature, from the elastic constants, on a single crystal (assessed by Jones, thesis, 1976).", "The measured Debye temperature is 418 K, from room-temperature elastic constants, on a single crystal (assessed by Jones, thesis, 1976).", "The measured pressure of the first change of structure is 3.1 GPa, to a tetragonal structure, on a single crystal (quoted by Vaitheeswaran et al., arXiv:cond-mat/0703621, 2007).", "Measured: density 3.409 g/cm³ (perovskite, single crystal, 298 K, X-ray density).", "Measured: density 3.42 g/cm³ (perovskite).", "Measured: volume 14.65 Å³/atom (293 K, diffraction).", "Measured: volume 14.70 Å³/atom (298 K, diffraction).", "Measured: volume 14.66 Å³/atom (190 K, diffraction)."], "notes_on_the_results": {"notes": ["A learned potential took the relaxation's first steps, and DFT finished it. Its relaxation looked for no distortion of lower symmetry, except any that an order of spins or orbitals brings. A separate calculation of its harmonic phonons, in the same method, gave an imaginary mode. That may mean that the crystal would distort at 0 K, but in a metal or a magnet it can also be only an error of that calculation. These values are for the structure as given.", "Through its 6 F, Mn shares corners with 6 Mn (Mn–F–Mn 180°). That count leaves out K.", "Another structure of this formula, one from the Materials Project in space group I4/mcm, lies 2 meV per atom below the crystal, which counts as a tie, and has nearly the same volume.", "The relaxed crystal is itself among the listed phases, one from the Materials Project, and the Materials Project or the COD lists a sample in its space group.", "Occupations of the d shells' natural orbitals, out of 1 for each spin, with U = 1.7 eV on Mn: Mn, majority 1.00 × 3, 0.99 × 2 and minority 0.08 × 2, 0.03 × 3."]}, "run_times": {"relaxation_and_ground_state": ["r²SCAN+U single point, 7 runs (spin-polarised): from 3 s (5 atoms, 128 k-points, light settings) to 7 s (10 atoms, 64 k-points, light settings) on 4 vCPUs (AMD EPYC), summing to 34 s.", "r²SCAN+U relaxation (5 atoms, 128 k-points, spin-polarised, 5 steps): 5 s on 4 vCPUs (AMD EPYC).", "r²SCAN+U single point with band energies, 2 runs (10 atoms, 7×7×7 k-mesh, spin-polarised): 7 s (bands at 12 k-points) and 9 s (bands at 33 k-points) on 4 vCPUs (AMD EPYC).", "Together these used 3.7 vCPU-minutes."]}}